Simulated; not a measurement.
{"material": "amorphous Zr₀.₇Ta₀.₃O₂.₁₅ on Si₃Ge", "family": "amorphous insulators on silicon, germanium and other cubic channels", "design": {"channel": "Si3Ge", "host": "Zr", "guest": "Ta", "share": 0.3, "nitrogen": 0}, "what": "band alignment of amorphous Zr₀.₇Ta₀.₃O₂.₁₅ and Si₃Ge(001), as the mean of 10 stacks", "method": "A stack is periodic, with two abrupt interfaces on Si₃Ge(001), and has no native oxide, interlayer, hydrogen or fixed charge. The insulator has just enough extra anions to take the electrons of the faces' cut bonds. The channel is an unstrained, ordered cell of eight atoms, and not a random alloy. The insulator was melted and quenched between the faces by the learned potential PET-MAD, with every mass set to 25 u, under restraints that keep the channel whole, its back bonds free of anions, the anions apart and the film unpolarised. Then r²SCAN relaxed it for up to about eight steps at one k-point, with the channel's inner planes held, and lined up the two sides by the potentials at their atoms. The insulator's edges are medians over 6 cells of the glass alone, which PET-MAD quenched and r²SCAN relaxed. They are from PBE0 with 1/ε∞ of exact exchange, in one snapshot of PET-MAD's zero-point and 300 K vibrations. The channel's edges are HSE06's at r²SCAN's lattice, with the valence edge raised as spin–orbit coupling raises r²SCAN's. The code is our DFT code, but for the channel's lattice and spin–orbit shift and the glass's ε∞, which are VASP's. The optical permittivity is from r²SCAN in VASP.", "check_against_measurements": {"summary": "This method failed its check, against internal photoemission from one group on 12 channels and photoemission from seven groups on silicon. Between channels, a change in the insulator's conduction edge over the channel's valence edge was 0.68 eV off (root mean square), where 0.5 was allowed and predicting no change gives 0.70. A change of insulator was 0.69 eV off for electrons, against 0.64, and 0.87 for holes, against 0.92. Without silica, both were about twice as far off as predicting no change. Against internal photoemission, the conduction edges of insulators other than silica lay 0.5 eV too low on silicon, on average, and 0.5 eV too high on germanium. Barriers for holes were 0.7 eV too high on average, and Al₂O₃'s and HfO₂'s on silicon 0.9 to 2.3 eV too high. Nine of the alloy channels weren't compared, SiGe among them. The channel's gap, which the barrier for electrons subtracts, is unchecked, as are the density, the permittivity and the bonds.", "properties": {}}, "caveats": ["The potential feels no long-range field, and it sets where the ions near the interface end up, and so the interface's dipole. Melting eight pairs again in r²SCAN moved their mean barriers by up to 0.7 eV, and the standard errors leave that out.", "A stack has a gap if r²SCAN gives it over 0.3 eV at its one k-point. The others are averaged in, and the mean is unsound if they are the majority.", "By our own rule, a cell is partly crystallised if its cations' strongest Bragg peak is over half a perfect crystal's. Glassy ones have 0.15 to 0.4 of it, and some lie between.", "The hybrid's gaps of these glasses can miss those of real films by about 2 eV either way. Silica's is 9.9 eV against a measured 8.9 (Afanas'ev and Stesmans, 2000)."], "against_photoemission": "This very pair wasn't compared. In the check's ZrO₂ on Si, the insulator's conduction edge over the channel's valence edge is 0.57 eV below the median of 3 series of measurements (whose values span 1.0 eV), and the barrier for holes is 0.30 eV above the median of 3 series of measurements (whose values span 0.6 eV). This design may miss by another amount.", "percent_of_stacks_with_a_gap": 90.0, "channel_gap_ev": 0.915, "values": {"electron_barrier_ev": null, "hole_barrier_ev": null, "insulator_gap_ev": 5.617, "density_g_cm3": 5.855, "optical_permittivity": 4.236}, "standard_errors_of_sampling": {"electron_barrier_ev": 0.096, "hole_barrier_ev": 0.092, "insulator_gap_ev": 0.048, "density_g_cm3": 0.082, "optical_permittivity": 0.07}, "standard_deviation_between_stacks_ev": 0.267, "with_the_glass_edges_from": {"r2scan": {"electron_barrier_ev": null, "hole_barrier_ev": null}, "hse06": {"electron_barrier_ev": null, "hole_barrier_ev": null}, "dielectric_dependent_pbe0_at_rest": {"electron_barrier_ev": null, "hole_barrier_ev": null}}, "partly_crystallised_but_counted_with_the_rest": {"stacks": "0 of 10", "cells_of_the_glass": "0 of 6"}, "definitions": "The barrier for holes is the channel's valence edge less the insulator's, and that for electrons is the insulator's conduction edge less the channel's. By our own rule, the glass's valence edge passes over one filled level for every 20 anions, which in oxides usually puts it 0.2 to 0.7 eV under the highest, and with nitrogen can put it further. Its conduction edge passes over up to as many empty levels that are spread over fewer than ten atoms.", "notes_on_the_results": {"why_null": "On silicon, melts by this potential put the conduction edges of Al₂O₃, AlN and ZrO₂ 0.9 to 1.7 eV below those from internal photoemission. Si₃Ge wasn't compared, but its faces are mostly silicon, so its barriers are left null too where the cations are mostly Al or mostly Zr."}, "run_times": ["r²SCAN and HSE06 on the channel's crystal in our DFT code (8 atoms): 120 s on 16 vCPUs (Intel Xeon).", "melt, quench and vibrations of the glass with PET-MAD, 6 runs (104 atoms): 2,234 to 3,612 s each on 4 vCPUs (AMD EPYC).", "r²SCAN relaxation of the glass in our DFT code, 6 runs (104 atoms): 154 to 640 s each on 16 vCPUs (AMD EPYC, Intel Xeon).", "levels of the glass in our DFT code, once with HSE06 and twice with dielectric-dependent PBE0, 6 runs (104 atoms): 223 to 588 s each on 16 vCPUs (AMD EPYC, Intel Xeon).", "melt and quench of the insulator on the channel with PET-MAD, 10 runs (211 atoms): 660 to 1,141 s each on 16 vCPUs (AMD EPYC, Intel Xeon).", "r²SCAN relaxation of the stack in our DFT code, 10 runs (211 atoms): 143 to 467 s each on 16 vCPUs (Intel Xeon)."]}